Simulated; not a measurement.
{"formula": "CuAlSe2", "space_group": "R3m", "property": "optical response and colour of a metal", "method": {"name": "r²SCAN", "program": "dft", "known_error": "In our tests on 21 metals, its reflectance near 633 nm missed the measured one by 4 percentage points in the median, but by 19 to 28 in copper, TiN and AuAl₂, and in an earlier test by 38 in VN."}, "notes": ["The spectrum is that of independent particles, without local fields or spin–orbit coupling. The free electrons' damping isn't calculated, but taken as 0.1 eV. The transitions between bands are smeared by 0.1 eV, and their lifetimes, which would smooth peaks and dips, are left out.", "A reflectance is a flat surface's at normal incidence, and the colour is that of its mirror reflection in daylight. They and ε are means over polarisations. The film is free-standing and has that mean ε, and the sunlight is AM1.5G. The sphere is far smaller than the wavelength, and a value for a range is a mean over photon energy.", "r²SCAN puts the filled d bands of Cu too high, so any transitions from them begin too low, in a true metal by some tenths of an eV.", "The remaining notes are on the crystal's structure and ground state.", "r²SCAN puts Cu's and Ag's filled d levels too high, so such a compound's gap is typically 0.6 to 1.1 eV too narrow, and can close."], "caution": "Some of these results are doubtful; see the notes after them.", "structure": {"cell": {"a": 3.974, "c": 19.153}, "sites": [["Cu", "3a", 0, 0, 0], ["Al", "3a", 0, 0, 0.4798], ["Se", "3a", 0, 0, 0.3599], ["Se", "3a", 0, 0, 0.8664]], "relaxed_in": "r²SCAN", "starting_structure": "a calculated one from the Alexandria database"}, "values": {"unscreened_plasma_energy_of_free_electrons_eV": null, "polarisation_of_plasmon_and_onset": "none, as they are those of the mean ε", "lowest_plasmon_eV": null, "interband_onset_eV": null, "reflectance_percent": {"450 nm": 27, "550 nm": 26, "633 nm": 27, "650 nm": 26}, "permittivity_at_633_nm": {"ε1": 9.4, "ε2": 2.2}, "interband_ε2": {"0.5 eV": 1.5, "0.75 eV": 0.7, "1 eV": 0.5, "1.25 eV": 0.6, "1.5 eV": 0.73, "2 eV": 2.4, "3 eV": 3.7, "5 eV": 7.1}, "colour_CIELAB": {"L*": 58, "a*": 2, "b*": -1, "C*": 2}, "sunlight_absorbed_by_an_opaque_piece_percent": 76, "daylight_through_a_10_nm_film_percent": 67, "width_of_hyperbolic_range_eV": 0.0, "absorption_of_a_small_sphere_in_water_um2_per_um3": {"400 to 700 nm": 4.4, "700 to 1350 nm": 0.71}, "mean_interband_ε2_from_800_to_2500_nm": 0.7}, "ground_state": {"method": "r²SCAN", "program": "dft", "energy_above_hull_meV_per_atom": 99, "magnetic_order": "none"}, "notes_on_the_results": {"notes": ["In this method it is a semimetal, whose few free carriers depend on how the Fermi level is smeared. Their plasma energy comes out about 0.4 eV (0.5 across c and 0.3 along c), which is too rough to count as a value, and the plasmon gets none either.", "Up to 8 eV, the mean ε₂ of the transitions between bands has a local peak of 12 at 5.8 eV. It is already over 1 at 0.3 eV, the lowest energy that is looked at, so no onset is given. But it falls under 1 higher up. Counting only energies below 5 eV, it stays there longest from 0.61 eV, and that stretch ends at 1.74 eV.", "At 633 nm, depending on the polarisation, it reflects 24% across c and 32% along c, a contrast of 8 points.", "The absorption of a small sphere of it in water has no strong, clear peak between 0.5 and 5 eV, but rises to 25 μm² per μm³ by 5 eV. The sphere's plasmon needs ε₁ near −3.5 and a small ε₂.", "From 6.00 eV to 6.41 eV, ε₁ is negative for one polarisation and positive for another. But to count as hyperbolic it has to be larger in size than ε₂ in both, and no such range is 0.05 eV wide. Within that stretch it comes nearest at 6.24 eV, where ε is −0.29 + 9.9i across c and 5.3 + 11i along c.", "The remaining notes are on the crystal's structure and ground state.", "The crystal lies 99 meV per atom above another structure of this formula, a measured one (COD 1542202) in space group I-42d."]}, "run_times": {"this_property": ["r²SCAN single point with independent-particle optics (4 atoms, 864 k-points, 54 bands, k·p interpolation between the k-points): 36 s on 4 vCPUs (AMD EPYC)."]}}